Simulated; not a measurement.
{"formula": "Fe2Zn", "space_group": "Cmcm", "property": "magnetic moments under pressure", "method": {"name": "r²SCAN, from cells of slightly less and more volume with the shape and atoms relaxed, at 0 K", "program": "dft", "known_error": "In our tests of r²SCAN on three strongly magnetic metals, the net moment's fall with pressure was within 12% of the measured one in two of them, but three times too small in YFe₂, and in 29 crystals whose d ln m/d ln V was 1 or more, another meta-GGA found no magnetic order in half, and typically differed by a factor of two in the rest."}, "notes": ["The remaining notes are on the crystal's structure and ground state.", "r²SCAN puts the magnetic metals Cr, Fe and Co too low in energy beside many of their compounds, so one that has been made can seem unstable, most of all where that element is among its competing phases.", "r²SCAN can give a metal moments that are too large, or that the real one lacks, and can choose the wrong order."], "structure": {"cell": {"a": 4.016, "b": 9.111, "c": 3.981}, "sites": [["Fe", "4c", 0, 0.0914, 0.25], ["Fe", "4c", 0, 0.7516, 0.25], ["Zn", "4c", 0, 0.4163, 0.25]], "relaxed_in": "r²SCAN", "starting_structure": "a calculated one from the Alexandria database"}, "values": {"log_moment_slope_with_log_volume": 0.72, "hydrostatic_bulk_modulus_GPa": 146}, "ground_state": {"method": "r²SCAN", "program": "dft", "energy_above_hull_meV_per_atom": 42, "magnetic_order": "ferromagnetic"}, "notes_on_the_results": {"notes": ["With 2% less and more volume (steps of 0.02 in ln V), and the shape and atoms relaxed, in the same magnetic order, the pressure changes by +3.10 and −2.73 GPa, which is a bulk modulus of 146 GPa. Each 1% of volume changes a by 0.21%, b by 0.60% and c by 0.19%.", "The integral of the spin density's size, which is 1.90 μB per atom, changes by −1.39% when squeezed and by +1.50% when stretched, so d ln m/d ln V is 0.72. The net moment changes by −0.057 and +0.065 μB per formula unit."]}, "run_times": {"this_property": ["r²SCAN relaxation in a fixed cell, 8 runs (6 atoms, 1,152 k-points, spin-polarised): from 17 s to 85 s (both of those: 3 steps) on 16 vCPUs (Intel Xeon), summing to 3.9 min."]}}